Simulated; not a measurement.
{"formula": "Cs2SnBr2Cl2", "space_group": "I4/mmm", "property": "spin–orbit splittings at the band edges", "method": {"name": "r²SCAN with spin–orbit coupling", "program": "dft", "known_error": "In our tests on 11 semiconductors with no atom heavier than tellurium, r²SCAN's split-off energies were typically 5% under the measured ones (in Carrier and Wei, arXiv:cond-mat/0403409), while its gaps are usually too narrow, and its spin splittings have had only one test against measurement (Sakano et al., arXiv:1205.3005)."}, "notes": ["The bands, and so the gap, were made self-consistent with spin–orbit coupling, with no atom moved.", "The crystal has an inversion, which with time reversal keeps every level twofold, so no band's spins are split.", "Coordinates of k are in the reciprocal axes of the conventional cell.", "The remaining notes are on the crystal's structure and ground state.", "The gap of a halide in r²SCAN+rVV10 is typically 25 to 35% too narrow, by our tests.", "With spin–orbit coupling a gap in r²SCAN+rVV10 is usually too narrow, so it needn't be nearer the real one than the gap without."], "structure": {"cell": {"a": 5.502, "c": 17.894}, "sites": [["Cs", "4e", 0, 0, 0.3637], ["Sn", "2a", 0, 0, 0], ["Br", "4e", 0, 0, 0.165], ["Cl", "4c", 0, 0.5, 0]], "relaxed_in": "r²SCAN+rVV10", "starting_structure": "a calculated one, made by putting other elements into a structure from the Materials Project or the Crystallography Open Database and relaxing it with the learned potential PET-OMat"}, "values": {"r²SCAN_gap_without_the_coupling_eV": 1.63, "r²SCAN_gap_with_the_coupling_eV": 1.45, "valence_top_at": "zone-boundary point k = (0.5, 0.5, 0)", "conduction_bottom_at": "zone-boundary point k = (0.5, 0.5, 0)", "valence_spin_splitting_meV": 0, "valence_spin_splitting_coefficient_α_eV_Å": 0, "conduction_spin_splitting_meV": 0, "conduction_spin_splitting_coefficient_α_eV_Å": 0}, "ground_state": {"method": "r²SCAN+rVV10", "program": "dft", "energy_above_hull_meV_per_atom": 7, "magnetic_order": "none"}, "notes_on_the_results": {"notes": ["Without the coupling, neither edge is a threefold level that lies clear of the other bands, so no split-off energy is given."]}, "run_times": {"this_property": ["r²SCAN single point, 2 runs (7 atoms): 6 s (32 k-points) and 15 s (147 k-points) on 4 vCPUs.", "r²SCAN single point with band energies, 2 runs (7 atoms, 32 k-points): 10 s (bands at 51 k-points) and 10 s (bands at 16 k-points) on 4 vCPUs.", "r²SCAN+SOC single point with band energies (7 atoms, 32 k-points, with a search for the band edges over many further k-points): 8 s on 16 vCPUs (AMD EPYC).", "Together these used 4.9 vCPU-minutes."]}}